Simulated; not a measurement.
{"formula": "TaS3", "space_group": "C2/m", "property": "lattice thermal conductivity", "of": {"temperature_K": 300}, "method": {"name": "the phonons' Boltzmann equation with three-phonon, four-phonon and isotope scattering but none by electrons, and wave-like tunnelling between branches, on forces from r²SCAN+rVV10", "program": "The DFT code, phono3py 4.13 and FourPhonon 1.3, with our own scripts for the force constants", "known_error": "In our test on six metals, against the lattice's part in published calculations that have the electrons' scattering, three came within 15% and three were about 2 to 4 times too high, and four carbides and nitrides that we checked for their high values were 4 to 9 times too high."}, "notes": ["The conductivity is a mean over directions, for the perfect lattice as it is at 0 K, whether or not that survives to this temperature.", "The force constants were fitted to the forces in 70 randomly displaced supercells, without the long-range forces of Born charges, which need a gap.", "Across weak bonds the value is the least sure: in three layered crystals, other random supercells moved it by 11 to 24%, and the ratio of the best direction to the worst by up to 37%.", "The strongest bonds set the cubic forces' share, which says little of a loosely held atom.", "The carriers' medians are weighted by the heat that each mode carries, and that of the free path needn't be the product of the other two. These medians follow whichever modes still carry the heat, so more scattering can raise them.", "The carriers' speed along a direction is only its part that way, and the figures that name no direction are of the mean.", "Branches are counted from the lowest at each wavevector.", "The phonons' mesh has 270 wavevectors, and a listed mode's share of the heat is that of all its equivalent wavevectors together. The modes nearest Γ also stand for the longer waves that the mesh misses, so their shares, and those of the lowest frequencies, depend on the mesh.", "Tunnelling between branches is in the conductivity, and is left out of the shares of the heat and of the medians.", "An element's sites are numbered in the order in which the structure lists them.", "The heat capacity and the diffusivity too are the vibrations' alone.", "The supercells' electrons are smeared by 0.2 eV, which weakens any anomaly that comes from the Fermi surface.", "Wavevectors q are in the reciprocal axes of the conventional cell.", "The values leave out spin–orbit coupling."], "structure": {"cell": {"a": 20.056, "b": 3.348, "c": 15.172, "beta": 112.26}, "sites": [["Ta", "4i", 0.151, 0, 0.4506], ["Ta", "4i", 0.1512, 0, 0.951], ["Ta", "4i", 0.3276, 0, 0.7883], ["S", "4i", 0.1033, 0, 0.269], ["S", "4i", 0.1029, 0, 0.0849], ["S", "4i", 0.2741, 0, 0.592], ["S", "4i", 0.2689, 0, 0.2599], ["S", "4i", 0.2738, 0, 0.9316], ["S", "4i", 0.3804, 0, 0.1832], ["S", "4i", 0.3795, 0, 0.446], ["S", "4i", 0.4493, 0, 0.1091], ["S", "4i", 0.45, 0, 0.5889]], "relaxed_in": "r²SCAN+rVV10", "starting_structure": "a measured one from the Crystallography Open Database"}, "values": {"conductivity_W_per_m_K": 7.7, "conductivity_by_axis_W_per_m_K": {"a": 1.3, "b": 19, "c": 3.3}, "principal_conductivities_W_per_m_K": [1.1, 3.3, 19], "isotopically_pure_conductivity_W_per_m_K": 7.8, "conductivity_in_100_nm_grains_W_per_m_K": 4.7, "conductivity_by_axis_within_one_100_nm_grain_W_per_m_K": {"a": 0.63, "b": 12, "c": 1.7}, "frequency_below_which_heat_is_carried_in_100_nm_grains_cm-1": {"50%": 78, "90%": 249}, "percent_of_heat_by_the_lowest_three_branches_in_100_nm_grains": 41, "lattice_thermal_diffusivity_mm2_per_s": 4.2, "isochoric_heat_capacity_MJ_per_m3_K": 1.84, "heat_carriers": {"median_free_path_nm": 50, "median_speed_km_per_s": 2.2, "median_lifetime_ps": 19, "percent_of_heat_capacity_that_carries_half_the_heat": 1.7}, "heat_carriers_along_the_best_direction": {"median_speed_km_per_s": 2.3, "median_lifetime_ps": 16, "percent_of_heat_capacity_that_carries_half_the_heat": 1.9}, "heat_carriers_along_the_worst_direction": {"median_speed_km_per_s": 1.3, "median_lifetime_ps": 72, "percent_of_heat_capacity_that_carries_half_the_heat": 0.06}, "frequency_below_which_heat_is_carried_cm-1": {"50%": 52, "90%": 126}, "percent_of_heat_by_frequency_cm-1": {"0 to 50": 49, "50 to 100": 33, "100 to 150": 10, "150 to 200": 1, "200 to 250": 1, "250 to 300": 4, "over 300": 2}, "percent_of_heat_by_branch": {"1": 18, "2": 21, "3": 18, "4": 8, "5": 6, "6": 4, "7 to 72": 25}, "modes_that_carry_the_most_heat": [{"branch": 3, "at": "q = (1/3, 1/15, 0)", "equivalent_wavevectors": 4, "frequency_cm-1": 38, "speed_km_per_s": 4.8, "lifetime_ps": 66, "percent_of_heat": 4.3}, {"branch": 3, "at": "q = (0, 1/15, 0)", "equivalent_wavevectors": 2, "frequency_cm-1": 37, "speed_km_per_s": 5.0, "lifetime_ps": 75, "percent_of_heat": 3.2}, {"branch": 2, "at": "q = (0, 1/15, 0)", "equivalent_wavevectors": 2, "frequency_cm-1": 18, "speed_km_per_s": 2.8, "lifetime_ps": 170, "percent_of_heat": 2.2}, {"branch": 2, "at": "q = (1/3, 1/15, 0)", "equivalent_wavevectors": 4, "frequency_cm-1": 20, "speed_km_per_s": 2.5, "lifetime_ps": 120, "percent_of_heat": 2.2}, {"branch": 3, "at": "q = (2/3, 1/15, 0)", "equivalent_wavevectors": 4, "frequency_cm-1": 38, "speed_km_per_s": 4.2, "lifetime_ps": 50, "percent_of_heat": 2.0}, {"branch": 2, "at": "q = (1/3, 0, −1/3)", "equivalent_wavevectors": 2, "frequency_cm-1": 18, "speed_km_per_s": 2.4, "lifetime_ps": 150, "percent_of_heat": 1.6}, {"branch": 2, "at": "q = (0, 0, 1/3)", "equivalent_wavevectors": 2, "frequency_cm-1": 19, "speed_km_per_s": 2.4, "lifetime_ps": 130, "percent_of_heat": 1.5}, {"branch": 3, "at": "q = (1/3, 0, 0)", "equivalent_wavevectors": 2, "frequency_cm-1": 16, "speed_km_per_s": 2.6, "lifetime_ps": 130, "percent_of_heat": 1.2}], "heat_capacity_weighted_anharmonic_linewidth_percent_of_frequency": 0.88, "cubic_forces_at_classical_thermal_displacements_percent_of_harmonic": 14, "four_phonon_percent_of_heat_carrying_phonons_scattering": 4, "tunnelling_percent_of_conductivity": 2}, "ground_state": {"method": "r²SCAN+rVV10", "program": "dft", "energy_above_hull_meV_per_atom": 0, "magnetic_order": "none"}, "notes_on_the_results": {"notes": ["The direction of the lowest principal value lies 5° from the normal to b and c.", "In r²SCAN+rVV10 the crystal has no gap, or one of under 0.1 eV. Heat that electrons carry, which is most of a good metal's, is left out, and so is their scattering of phonons. In our test, InAs, InSb and black phosphorus, whose calculated gaps are under 0.1 eV, came within 13% of their measured conductivities. Cu, TiC and θ-TaN came within 15% of the lattice's part in published calculations that have that scattering, but W was 4 times as high. Al was about 2 to 3.5 times as high as published even without it. TiN, HfN, TaC and NbC, which were checked for their high values, were 4 to 9 times as high as published lattice parts.", "The conductivity would be 6% higher without four-phonon scattering, and 8% lower in the relaxation-time approximation.", "Our own correction for the longest sound waves, which phono3py's mesh samples poorly, gives 11% of the conductivity.", "The grains' walls are taken to scatter every phonon. The conductivity in grains includes 0.18 W/(m K) of tunnelling, which was calculated again with the walls' scattering added to the modes' widths. The values by axis within one grain include tunnelling.", "By the fitted force constants, the lowest optical mode at Γ is 47 cm⁻¹, moving the atoms mostly along a, with 63% of its kinetic energy on Ta (33% on Ta1 and 29% on Ta2) and 37% on S; and the lowest mode of the waves that double the cell, at the zone-boundary point q = (1, 0, 0), is 14 cm⁻¹, moving the atoms mostly along b, with 65% of its kinetic energy on Ta (26% on Ta1 and 21% on Ta3) and 35% on S. Under 40 cm⁻¹ the fit can be off by tens of cm⁻¹, and can hide a weak instability. A mode can be low because its atoms are heavy, so these shares needn't show which atom is held most loosely.", "A separate calculation of its harmonic spectrum, by frozen waves, found no imaginary mode at its own wavevectors."]}, "run_times": {"this_property": ["Drawing of randomly displaced supercells: 2 s on 4 vCPUs (AMD EPYC).", "r²SCAN+rVV10 single point, 74 runs: from 29 s (72 atoms, 16 k-points) to 2.1 min (120 atoms, 24 k-points) on 16 vCPUs (AMD EPYC), summing to 70 min.", "phono3py and FourPhonon, phonon Boltzmann transport with three-phonon scattering and randomly sampled four-phonon processes, after a fit of force constants to given forces (24 atoms, 270 three-phonon q-points): 8.1 min on 16 vCPUs (AMD EPYC).", "Together these used 21 vCPU-hours."]}}